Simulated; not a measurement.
{"formula": "Ag3In(PO4)2", "space_group": "C2/m", "property": "surface energy and band edges", "of": {"face": "(1 1 0)", "termination": "half a plane of AgIn, with O at 1.02 Å beneath it as cut"}, "method": {"name": "r²SCAN on a slab", "program": "dft"}, "notes": ["The cut leaves half of one plane on each side, and a face that ends in a whole plane can have very different values.", "The slab is bare and stoichiometric. A learned potential (PET-OMat) chose its cut and starting positions, from which r²SCAN relaxed it, with its middle held.", "The remaining notes are on the crystal's structure and ground state.", "r²SCAN puts Cu's and Ag's filled d levels too high, so such a compound's gap is typically 0.8 to 1.5 eV too narrow, and can close."], "caution": "Some of these results are doubtful; see the notes after them.", "values": {"surface_energy_J_per_m2": null, "ionisation_energy_eV": null, "electron_affinity_eV": null}, "structure": {"cell": {"a": 8.731, "b": 5.52, "c": 7.36, "beta": 94.56}, "sites": [["Ag", "2a", 0, 0, 0], ["Ag", "4i", 0.338, 0, 0.83], ["In", "2c", 0, 0, 0.5], ["P", "4i", 0.3385, 0, 0.2926], ["O", "4i", 0.2383, 0, 0.4528], ["O", "4i", 0.2415, 0, 0.1089], ["O", "8j", 0.0545, 0.274, 0.7032]], "relaxed_in": "r²SCAN", "starting_structure": "a calculated one from the Materials Project", "slab": {"atoms": 84, "thickness_A": 14.0, "surface_cell": {"a": 7.36, "b": 10.33, "gamma": 86.1}}}, "ground_state": {"method": "r²SCAN", "program": "dft", "energy_above_hull_meV_per_atom": 5, "magnetic_order": "none"}, "notes_on_the_results": {"notes": ["More than 3.5 Å below the face, neighbouring atoms move 0.5 Å against each other as the slab relaxes, so it may no longer be a piece of this crystal. So its figures are unreliable, and none is given as a value.", "The cut breaks 7.9 In–O (2.14 to 2.15 Å) and 2.6 Ag–O (2.20 Å) bonds per nm², besides 15.8 Ag–O (2.73 to 2.99 Å) contacts, for the two new faces together."], "on_the_method": {"known_error": "None applies, since it gives no value."}}, "run_times": {"this_property": ["The learned potential PET-OMat, first guess at the structure, which DFT may not use (14 atoms): 13 s on 4 vCPUs (AMD EPYC).", "The learned potential PET-OMat, screening and relaxations of candidate slabs, 3 runs (at most 128 atoms): from 3.7 min (1 face) to 15 min (14 faces) on 16 vCPUs (Intel Xeon), summing to 23 min.", "r²SCAN single point, 16 runs: from 9 s (28 atoms, 36 k-points) to 3.5 min (70 atoms, 66 k-points, cell with vacuum) on 16 vCPUs (AMD EPYC), summing to 12 min.", "r²SCAN single point, 3 runs (14 atoms): from 11 s (72 k-points) to 14 s (84 k-points) on 4 vCPUs (AMD EPYC), summing to 37 s.", "r²SCAN relaxation in a fixed cell, 9 runs (cell with vacuum): from 27 s (42 atoms, 12 k-points, 6 steps) to 2.2 min (140 atoms, 4 k-points, 10 steps) on 16 vCPUs (AMD EPYC), summing to 11 min.", "r²SCAN single point with band energies, 4 runs (cell with vacuum): from 53 s (70 atoms, 12 k-points, bands at 29 k-points) to 2.9 min (140 atoms, 8 k-points, bands at 22 k-points) on 16 vCPUs (AMD EPYC), summing to 6.7 min.", "r²SCAN single point with band energies, 2 runs (14 atoms, 48 k-points, bands at 1 k-point): 8 to 9 s each on 4 vCPUs (AMD EPYC).", "HSE06 single point with band energies (14 atoms, 48 k-points, bands at 1 k-point): 12 s on 16 vCPUs (AMD EPYC).", "HSE06 single point, 2 runs (cell with vacuum): 65 s (42 atoms, 6 k-points) and 66 s (56 atoms, 3 k-points) on 16 vCPUs (AMD EPYC).", "Together these used 15 vCPU-hours.", "These runs were for 6 cuts of its faces together."]}}